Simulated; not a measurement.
{"material": "amorphous SiO₂/largely crystalline HfO₂ with an oxide layer of 75% Sr and 25% Nb", "family": "dipole layers between amorphous silica and largely crystalline hafnia", "design": {"dopant": "Nb", "codopant": "Sr", "share": 75}, "added_cations_1e14_per_cm2": {"Nb": 1.81, "Sr": 5.44}, "method": "Learned potentials made this structure. NEP89 quenched the two films, and PET-MAD relaxed them, and then, with every mass set to 25 u, melted the middle of the stack at 5000 K, held it at 3200 K for 4.5 ps, cooled it to 1400 K in 9 ps and then to 100 K, and relaxed it. r²SCAN at 500 eV (PAW, Γ point, dipole correction) then relaxed it for up to 12 steps, towards 0.12 eV/Å. Atoms tagged 0 stayed where the potentials put them, and those tagged 2 moved as one body. The undoped stacks' and crystalline oxides' values were calculated beforehand in the DFT code, with the same PAW files. A threshold shift is the vacuum step of a blank, which is the same stack with a layer of HfO₂, less this stack's.", "check_against_measurements": "This method missed its check: for six elements, differences between mean shifts were 0.32 V off, where 0.25 was allowed and predicting no change gives 0.44. That supports a large change's direction, and not its size. The other quantities are unchecked. No measured shift was compared for Nb. Measured with Sr alone, in other stacks: the most negative of five caps of unknown dose (Kirsch et al., Applied Physics Letters, 2008), whose shifts were 0.25 to 0.6 V in size (Sivasubramani et al., VLSI Symposium 2007).", "limits": "There is no silicon channel, gate metal or fixed charge, and the layer was put at the interface by hand. The potentials have no explicit long-range electrostatics. PET-MAD's energies favour large dipoles more than r²SCAN's do, so it probably exaggerates differences between layers. The slab's free faces can set its gap. The melt's height is fixed by an assumed volume for each oxide, which the added thickness mostly repeats.", "note": "This is one small glass. Its step scatters from glass to glass by 0.6 to 1.2 V, depending on the layer, so only the mean of many is a prediction. A state's shares are as the DFT code divides it among the atoms, and another division would give other shares.", "zero_of_the_shifts": "The blank only adds HfO₂ to HfO₂, which should shift nothing, yet its vacuum step lies 0.26 ± 0.05 V from that of the stack with no layer, for an unknown cause. So the zero of these shifts is unsure by about that much, and those from the blank were mostly more negative than the measured ones.", "threshold_shift_of_all_cells_V": {"mean": -0.974, "standard_error": 0.083, "cells": 128, "mean_from_the_stack_with_no_layer": -0.709}, "r2SCAN": {"vacuum_step_hafnia_less_silica_eV": 0.264, "slab_gap_eV": 3.345, "highest_filled_state_shares": {"O": 0.95, "Si": 0.0, "Hf": 0.04, "Sr": 0.0, "Nb": 0.01}, "lowest_empty_state_shares": {"O": 0.42, "Si": 0.02, "Hf": 0.05, "Sr": 0.13, "Nb": 0.38}, "threshold_shift_V": -2.093, "largest_force_left_eV_per_angstrom": 0.112, "dopants": {"Nb": {"effective_coordination_number": 5.57, "oxygen_bond_angstrom": 1.981, "share_of_its_oxygens_on_Si": 0.25, "share_of_its_oxygens_on_Hf": 0.67}, "Sr": {"effective_coordination_number": 4.54, "oxygen_bond_angstrom": 2.457, "share_of_its_oxygens_on_Si": 0.4, "share_of_its_oxygens_on_Hf": 0.55}}, "Si_O_Si_bridges": 44, "oxygens_on_one_Si": 8, "O_O_bonds": 0}, "structure_from_the_learned_potentials": {"cell_angstrom": [10.5, 10.5, 29.0], "elements": "O O Si O O Si O O O O Si Si O Si O O Si Si Si O Si O O O Si Si O O O O Si Si O O O O Si O O O O O Si O Si Si O Si O O O O Si O O O O O O O O Si O Si Si Si O O Si O O O O O Hf O O O O O O Hf Hf Hf Hf O Hf Hf O O O O O O O Hf O Hf O O O O O O Hf O Hf Hf O O Hf O Hf O O O O O Hf Hf Hf O O Hf O O O Hf O O O Hf Hf O O Hf O O O O Hf Hf O O O Sr O O O Sr Nb Sr Nb O O O O O Sr Sr O O Sr", "tags": "1001110011011110011100101001010001101000000101000011000101100111111101012112212121111221111122222121122112221122212211111111222211122122121122221111111111111111111", "positions_angstrom": [[5.396, 9.837, 12.984], [4.109, 6.675, 7.27], [1.584, 4.051, 7.793], [9.403, 1.425, 10.959], [7.488, 9.272, 14.763], [1.748, 4.33, 10.959], [2.352, 7.379, 5.517], [8.678, 5.124, 7.41], [3.563, 1.991, 9.823], [8.86, 3.519, 9.53], [1.629, 8.667, 6.237], [6.078, 8.752, 14.059], [0.672, 8.132, 13.044], [1.792, 8.681, 9.434], [9.267, 9.516, 11.964], [1.655, 8.47, 7.864], [7.398, 9.168, 8.326], [2.247, 8.288, 13.734], [8.493, 0.083, 10.991], [2.977, 3.572, 11.727], [3.836, 0.393, 6.095], [2.869, 3.189, 7.325], [3.235, 7.945, 12.45], [0.127, 3.354, 7.629], [3.169, 6.858, 11.269], [7.943, 5.652, 6.046], [7.91, 9.407, 5.226], [0.468, 8.439, 10.338], [6.96, 10.434, 7.406], [2.907, 7.62, 9.882], [5.672, 6.67, 7.69], [6.789, 10.482, 5.785], [5.194, 10.15, 5.545], [2.37, 10.187, 9.634], [2.164, 9.81, 14.223], [5.534, 3.272, 6.451], [10.17, 8.111, 11.733], [0.074, 8.82, 5.749], [6.182, 8.06, 8.386], [6.534, 6.389, 6.358], [7.602, 4.289, 5.174], [2.514, 9.981, 5.843], [3.943, 3.288, 6.096], [4.94, 10.338, 10.219], [9.007, 8.393, 5.952], [5.51, 0.248, 11.686], [3.984, 0.674, 7.7], [2.973, 6.073, 6.264], [8.116, 2.613, 7.077], [3.692, 1.853, 5.341], [0.388, 3.596, 11.363], [1.865, 4.382, 9.367], [9.042, 3.619, 7.925], [3.614, 4.779, 5.442], [7.008, 1.477, 5.141], [4.488, 6.006, 10.968], [8.846, 6.849, 5.399], [1.895, 5.838, 11.593], [8.508, 3.683, 12.246], [8.65, 8.45, 7.55], [5.913, 5.393, 8.658], [3.723, 0.491, 9.279], [7.101, 0.631, 11.647], [9.35, 3.106, 11.034], [4.201, 2.774, 11.064], [5.756, 5.241, 10.285], [9.354, 6.759, 11.831], [5.453, 3.666, 10.603], [7.038, 2.917, 5.911], [8.0, 9.756, 9.7], [1.665, 5.462, 7.015], [4.796, 1.672, 12.126], [0.478, 6.02, 23.853], [1.034, 0.791, 18.105], [5.204, 2.555, 18.563], [8.118, 7.761, 21.844], [5.398, 0.766, 22.039], [6.549, 3.888, 17.994], [8.162, 2.509, 23.798], [6.0, 1.246, 15.603], [0.472, 2.52, 23.858], [7.792, 7.715, 19.819], [2.675, 7.724, 19.668], [8.267, 7.672, 16.256], [2.701, 4.328, 19.64], [0.471, 9.522, 23.859], [6.87, 4.26, 23.426], [7.654, 4.334, 19.689], [8.953, 1.019, 18.075], [3.819, 3.961, 18.026], [9.576, 9.468, 16.449], [9.309, 6.022, 20.133], [8.118, 4.258, 21.84], [8.162, 9.506, 23.804], [5.397, 4.266, 22.036], [1.62, 7.771, 23.43], [0.147, 0.768, 22.042], [2.552, 0.735, 19.699], [2.868, 7.777, 21.843], [6.671, 2.536, 20.106], [8.688, 6.627, 14.376], [8.118, 0.757, 21.846], [5.397, 7.769, 22.038], [9.27, 9.604, 20.067], [5.27, 9.585, 18.571], [0.145, 7.77, 22.043], [4.282, 2.516, 22.325], [6.868, 7.761, 23.429], [6.879, 9.01, 17.332], [9.272, 2.413, 20.223], [1.618, 0.77, 23.433], [8.167, 6.005, 23.799], [9.533, 2.515, 22.327], [8.691, 1.566, 15.169], [5.721, 2.514, 23.853], [2.913, 9.522, 23.803], [9.949, 6.07, 16.54], [3.929, 0.704, 18.129], [7.61, 0.386, 16.413], [10.443, 9.488, 18.372], [10.482, 2.538, 18.628], [3.962, 8.097, 18.103], [3.868, 6.022, 20.192], [7.819, 0.826, 19.781], [2.869, 4.268, 21.84], [2.918, 6.021, 23.794], [2.916, 2.524, 23.802], [9.535, 6.014, 22.327], [1.518, 9.497, 19.83], [1.027, 7.713, 18.147], [6.429, 0.862, 18.206], [9.531, 9.517, 22.33], [6.867, 0.761, 23.43], [6.726, 6.109, 19.726], [5.725, 6.014, 23.85], [4.285, 6.017, 22.321], [1.44, 6.008, 19.786], [0.147, 4.265, 22.042], [1.056, 4.288, 18.103], [4.015, 9.571, 20.228], [1.623, 4.268, 23.428], [4.281, 9.518, 22.328], [5.72, 9.514, 23.856], [2.868, 0.775, 21.846], [6.691, 9.451, 20.0], [6.971, 2.336, 13.611], [7.056, 5.755, 11.02], [9.14, 4.209, 18.303], [2.353, 7.089, 14.788], [0.443, 5.855, 14.254], [10.466, 5.971, 18.436], [3.876, 0.162, 15.614], [7.623, 5.997, 12.886], [6.738, 4.743, 13.884], [6.861, 6.403, 16.465], [6.459, 7.482, 13.101], [9.014, 7.644, 18.241], [4.003, 2.504, 20.199], [10.187, 10.344, 14.324], [7.957, 4.347, 16.162], [4.926, 8.532, 15.13], [1.498, 2.528, 19.941], [4.478, 6.458, 16.428]]}, "structure_after_r2SCAN": {"cell_angstrom": [10.5, 10.5, 29.0], "elements": "O O Si O O Si O O O O Si Si O Si O O Si Si Si O Si O O O Si Si O O O O Si Si O O O O Si O O O O O Si O Si Si O Si O O O O Si O O O O O O O O Si O Si Si Si O O Si O O O O O Hf O O O O O O Hf Hf Hf Hf O Hf Hf O O O O O O O Hf O Hf O O O O O O Hf O Hf Hf O O Hf O Hf O O O O O Hf Hf Hf O O Hf O O O Hf O O O Hf Hf O O Hf O O O O Hf Hf O O O Sr O O O Sr Nb Sr Nb O O O O O Sr Sr O O Sr", "tags": "1001110011011110011100101001010001101000000101000011000101100111111101012112212121111221111122222121122112221122212211111111222211122122121122221111111111111111111", "positions_angstrom": [[5.321, 9.796, 12.919], [4.109, 6.675, 7.27], [1.584, 4.051, 7.793], [9.362, 1.421, 10.943], [7.406, 9.237, 14.686], [1.738, 4.311, 10.948], [2.352, 7.379, 5.517], [8.678, 5.124, 7.41], [3.518, 1.987, 9.806], [8.851, 3.516, 9.52], [1.629, 8.667, 6.237], [5.997, 8.716, 14.003], [0.635, 8.095, 12.992], [1.765, 8.684, 9.436], [9.238, 9.513, 11.954], [1.655, 8.47, 7.864], [7.398, 9.168, 8.326], [2.198, 8.255, 13.694], [8.464, 0.077, 10.992], [2.965, 3.56, 11.73], [3.836, 0.393, 6.095], [2.869, 3.189, 7.325], [3.207, 7.923, 12.425], [0.127, 3.354, 7.629], [3.137, 6.837, 11.251], [7.943, 5.652, 6.046], [7.91, 9.407, 5.226], [0.426, 8.462, 10.308], [6.96, 10.434, 7.406], [2.868, 7.609, 9.872], [5.672, 6.67, 7.69], [6.789, 10.482, 5.785], [5.194, 10.15, 5.545], [2.341, 10.19, 9.626], [2.113, 9.786, 14.15], [5.534, 3.272, 6.451], [10.126, 8.1, 11.696], [0.074, 8.82, 5.749], [6.182, 8.06, 8.386], [6.534, 6.389, 6.358], [7.602, 4.289, 5.174], [2.514, 9.981, 5.843], [3.943, 3.288, 6.096], [4.92, 10.334, 10.18], [9.007, 8.393, 5.952], [5.472, 0.228, 11.657], [3.984, 0.674, 7.7], [2.973, 6.073, 6.264], [8.116, 2.613, 7.077], [3.692, 1.853, 5.341], [0.398, 3.533, 11.325], [1.877, 4.38, 9.358], [9.042, 3.619, 7.925], [3.614, 4.779, 5.442], [7.008, 1.477, 5.141], [4.444, 5.974, 10.933], [8.846, 6.849, 5.399], [1.861, 5.818, 11.573], [8.524, 3.706, 12.23], [8.65, 8.45, 7.55], [5.913, 5.393, 8.658], [3.694, 0.488, 9.273], [7.062, 0.611, 11.626], [9.342, 3.098, 11.021], [4.174, 2.759, 11.043], [5.724, 5.221, 10.27], [9.294, 6.763, 11.718], [5.426, 3.642, 10.572], [7.038, 2.917, 5.911], [7.997, 9.754, 9.691], [1.665, 5.462, 7.015], [4.763, 1.652, 12.096], [0.337, 6.078, 23.697], [0.938, 0.842, 17.96], [5.099, 2.6, 18.413], [7.978, 7.82, 21.688], [5.257, 0.824, 21.883], [6.467, 3.914, 17.828], [8.022, 2.568, 23.643], [5.945, 1.203, 15.439], [0.332, 2.578, 23.702], [7.665, 7.795, 19.662], [2.568, 7.779, 19.513], [8.239, 7.682, 16.144], [2.588, 4.37, 19.483], [0.33, 9.581, 23.703], [6.73, 4.319, 23.27], [7.532, 4.392, 19.546], [8.856, 1.056, 17.942], [3.725, 4.021, 17.869], [9.496, 9.501, 16.317], [9.18, 6.084, 19.997], [7.978, 4.317, 21.685], [8.022, 9.564, 23.648], [5.257, 4.324, 21.88], [1.48, 7.83, 23.274], [0.007, 0.826, 21.886], [2.437, 0.793, 19.547], [2.727, 7.835, 21.687], [6.532, 2.591, 19.952], [8.67, 6.643, 14.256], [7.977, 0.816, 21.69], [5.257, 7.827, 21.882], [9.14, 9.659, 19.923], [5.167, 9.638, 18.445], [0.005, 7.829, 21.887], [4.142, 2.575, 22.169], [6.728, 7.82, 23.273], [6.836, 9.018, 17.27], [9.132, 2.476, 20.064], [1.478, 0.829, 23.277], [8.027, 6.064, 23.643], [9.393, 2.573, 22.172], [8.645, 1.58, 15.075], [5.581, 2.572, 23.697], [2.773, 9.58, 23.648], [9.86, 6.116, 16.425], [3.826, 0.762, 17.976], [7.55, 0.38, 16.308], [10.354, 9.524, 18.26], [10.382, 2.585, 18.495], [3.877, 8.148, 17.967], [3.738, 6.074, 20.016], [7.7, 0.885, 19.64], [2.728, 4.327, 21.684], [2.778, 6.079, 23.638], [2.775, 2.582, 23.646], [9.395, 6.073, 22.171], [1.393, 9.556, 19.696], [0.964, 7.759, 18.015], [6.328, 0.899, 18.048], [9.391, 9.576, 22.174], [6.726, 0.819, 23.274], [6.62, 6.174, 19.545], [5.584, 6.073, 23.694], [4.145, 6.076, 22.166], [1.31, 6.049, 19.669], [0.007, 4.324, 21.886], [0.968, 4.33, 17.954], [3.882, 9.632, 20.064], [1.482, 4.326, 23.272], [4.14, 9.576, 22.173], [5.58, 9.572, 23.701], [2.728, 0.833, 21.691], [6.554, 9.517, 19.894], [6.923, 2.346, 13.542], [7.032, 5.734, 10.97], [9.051, 4.286, 18.191], [2.295, 7.055, 14.74], [0.406, 5.814, 14.234], [10.359, 6.023, 18.347], [3.813, 0.157, 15.512], [7.576, 6.0, 12.832], [6.682, 4.742, 13.813], [6.824, 6.427, 16.317], [6.379, 7.455, 13.035], [8.97, 7.697, 18.131], [3.867, 2.559, 20.03], [10.187, 10.382, 14.254], [7.911, 4.363, 16.049], [4.836, 8.507, 15.061], [1.368, 2.579, 19.809], [4.45, 6.423, 16.403]]}, "run_times": ["melt and quench of 2 cells with the learned potential PET-MAD, 64 runs (163 atoms): 3,030 to 8,620 s each on 4 vCPUs (AMD EPYC, Intel Xeon).", "r²SCAN relaxation, 128 runs (163 atoms): 146 to 1,236 s each on 16 vCPUs (AMD EPYC, Intel Xeon).", "HSE06 single point, 4 runs (163 atoms): 432 to 804 s each on 16 vCPUs (AMD EPYC)."]}